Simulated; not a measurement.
{"material": "amorphous Si₇₂Y₂₈ oxynitride with 52% N", "nominal_atomic_percent": {"N": 31.0, "O": 28.62, "Si": 29.08, "Y": 11.31}, "how_its_cells_were_made": "The learned potential PET-MAD-S 1.6 cooled 6 melts of about 102 atoms (starting temperature 3900 to 4200 K) at 85 to 92 K/ps, with its pressure corrected to DFT's, to 45% of their starting temperature, and then to 300 K in a few ps. VASP, in r²SCAN+rVV10 without spin, then relaxed each glass's atoms and volume at 0 K. Springs kept the hot anions from pairing. So fast a quench leaves more disorder than a real glass has, and the composition may really crystallise or unmix.", "cell": "Number 2 of 6. One cell's values scatter about the glass's.", "atoms_in_the_cell": {"N": 32, "O": 30, "Si": 30, "Y": 12}, "structure": {"method": "A learned potential's quench, last relaxed in r²SCAN+rVV10 by our DFT code.", "cubic_cell_side_angstrom": 10.844, "positions_angstrom": {"N": [[1.85, 10.24, 7.6], [9.67, 10.81, 5.59], [9.16, 5.76, 5.2], [4.78, 5.96, 9.43], [10.14, 4.4, 7.25], [4.01, 9.68, 9.24], [9.47, 4.9, 0.05], [2.98, 5.04, 0.92], [6.1, 1.1, 4.98], [6.65, 9.01, 5.43], [8.99, 2.06, 7.34], [5.71, 6.85, 3.63], [0.51, 2.24, 5.84], [0.33, 8.48, 8.95], [2.6, 7.22, 3.06], [3.81, 10.28, 0.98], [8.91, 9.09, 2.84], [2.91, 1.67, 8.7], [0.97, 0.3, 10.18], [0.43, 2.75, 8.97], [9.03, 7.6, 0.71], [2.98, 7.51, 0.24], [7.3, 10.67, 7.35], [2.29, 3.36, 3.27], [4.41, 0.71, 7.11], [2.64, 2.09, 0.56], [5.53, 9.52, 3.28], [6.56, 8.29, 8.49], [0.58, 3.44, 0.9], [4.6, 1.3, 2.47], [3.06, 2.68, 5.76], [0.17, 6.95, 6.83]], "O": [[6.53, 4.2, 4.6], [6.46, 2.3, 7.39], [1.07, 4.86, 5.25], [10.23, 7.08, 3.23], [1.35, 8.88, 5.06], [7.83, 1.24, 9.66], [5.7, 4.31, 2.3], [10.03, 4.57, 2.8], [2.17, 5.86, 9.11], [5.3, 1.64, 10.62], [9.94, 10.69, 8.31], [6.23, 5.55, 7.21], [7.74, 2.85, 1.12], [7.36, 10.05, 0.86], [0.7, 6.19, 1.24], [9.62, 0.63, 1.45], [3.88, 8.42, 5.17], [9.16, 2.44, 4.3], [0.52, 0.75, 3.74], [7.07, 6.29, 10.53], [4.31, 3.8, 7.88], [0.55, 8.96, 1.7], [2.89, 10.1, 3.5], [9.2, 6.59, 8.92], [7.61, 0.33, 3.19], [7.64, 3.76, 9.1], [7.83, 5.8, 2.79], [5.47, 8.26, 0.01], [8.84, 8.45, 7.04], [3.67, 6.29, 6.91]], "Si": [[8.76, 6.37, 10.51], [9.3, 5.77, 3.56], [10.04, 8.14, 1.92], [2.29, 6.61, 1.59], [4.28, 10.47, 2.64], [7.72, 2.29, 8.46], [8.48, 10.46, 1.97], [3.26, 5.98, 10.29], [6.04, 0.89, 6.64], [0.56, 10.14, 8.84], [10.62, 5.49, 6.07], [10.59, 2.78, 7.37], [5.37, 8.21, 4.49], [2.59, 8.45, 4.08], [10.04, 7.71, 8.02], [4.71, 5.41, 7.72], [7.22, 8.93, 7.1], [4.11, 1.23, 0.8], [10.24, 1.36, 4.77], [1.68, 3.38, 4.92], [9.01, 0.33, 7.1], [3.3, 0.01, 8.29], [6.33, 5.35, 3.41], [1.65, 1.82, 9.82], [10.6, 4.83, 1.3], [3.85, 8.94, 10.74], [2.16, 3.51, 1.52], [5.99, 7.19, 9.6], [3.66, 2.4, 7.35], [6.58, 10.47, 4.3]], "Y": [[7.0, 7.93, 1.79], [6.37, 10.42, 9.79], [4.42, 2.96, 3.95], [1.96, 0.28, 5.52], [0.23, 5.01, 9.22], [9.51, 2.33, 10.84], [9.95, 8.59, 4.98], [2.19, 7.77, 7.48], [7.44, 2.53, 3.18], [6.23, 3.8, 0.03], [1.06, 0.13, 1.64], [7.82, 4.39, 6.52]]}}, "density": {"method": "The volume that VASP's r²SCAN+rVV10 gave after the learned potential's quench.", "known_error": "It was 4% from the measured density (root mean square) in 45 oxide glasses and dense films.", "g_per_cm3": 3.7}, "thermal_conductivity": {"method": "Calculated by the harmonic theory of Allen and Feldman, in r²SCAN+rVV10 without spin, by our plane-wave PAW DFT code. That relaxed the cell's atoms again at its volume, to 0.003 eV/Å, and found its force constants by perturbation theory, at 500 eV and Γ. They were interpolated to 4×4×4 wavevectors, with the long-ranged forces of the Born charges. A mode's diffusivity sums its couplings to the others by the heat flux, and we gave that sum's delta function a Gaussian's standard deviation of 1.4 meV, which is four spacings of the lower half of the modes. The modes have Bose–Einstein statistics, and the structure is frozen at every temperature. Anharmonicity, the long free paths of sound waves, any electrons' heat and a film's interfaces are left out.", "known_error": "It usually reads low, and it failed its check on films. For about 55 bulk oxide glasses at room temperature, it gave a median 0.8 of the measured value, and 0.65 to 1.1 for eight in ten. About a quarter of those were measured as diffusivities, which we multiplied by our own heat capacities. For 19 oxide and nitride films the median was 0.8 too, but that range was 0.5 to 1.6, and it predicted the changes between one laboratory's films no better than assuming none. In–Zn and In–Ga–Zn oxides read 0.45 to 0.75, and no oxide of Hf or Zr could be checked. Other temperatures are nearly unchecked, and the cold values can be much lower still, as Si₃N₄'s was at 100 K.", "at_300_k_w_per_m_k": 0.915, "along_x_y_and_z_at_300_k_w_per_m_k": [0.923, 0.895, 0.926], "by_temperature_w_per_m_k": {"100 K": 0.409, "150 K": 0.598, "200 K": 0.737, "250 K": 0.839, "300 K": 0.915, "400 K": 1.02, "500 K": 1.08, "600 K": 1.11}}, "dielectric_response": {"method": "Perturbation theory in r²SCAN+rVV10 by our DFT code, on a shifted 2×2×2 mesh, with the ions' part from the harmonic modes at Γ. One soft mode can dominate that part in a cell.", "known_error": "These weren't themselves checked against measurements. In 356 oxide cells both constants were a median 2% above those of a method in VASP, whose static constant erred by about 25% against measured oxides. That one was 1.6 to 1.8 times too high for five of nine films with much La or Zr, and only 0.4 to 0.6 of the four highest measured constants, those of Nb₂O₅, SrTa₂O₆, LaLuO₃ and a bismuth borate.", "electronic_dielectric_constant": 3.79, "static_dielectric_constant": 12.2, "mean_born_charges_e": {"N": -2.44, "O": -2.11, "Si": 3.23, "Y": 3.71}}, "run_times": ["r²SCAN+rVV10 relaxation, perturbation theory with a field and Allen–Feldman sums in our DFT code (104 atoms): 520 s on 16 vCPUs (AMD EPYC)."]}